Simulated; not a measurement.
{"material": "amorphous SiO₂/largely crystalline HfO₂ with an oxide layer of 75% Al and 25% B", "family": "dipole layers between amorphous silica and largely crystalline hafnia", "design": {"dopant": "Al", "codopant": "B", "share": 25}, "added_cations_1e14_per_cm2": {"Al": 5.44, "B": 1.81}, "method": "Learned potentials made this structure. NEP89 quenched the two films, and PET-MAD relaxed them, and then, with every mass set to 25 u, melted the middle of the stack at 5000 K, held it at 3200 K for 4.5 ps, cooled it to 1400 K in 9 ps and then to 100 K, and relaxed it. r²SCAN at 500 eV (PAW, Γ point, dipole correction) then relaxed it for up to 12 steps, towards 0.12 eV/Å. Atoms tagged 0 stayed where the potentials put them, and those tagged 2 moved as one body. The undoped stacks' and crystalline oxides' values were calculated beforehand in the DFT code, with the same PAW files. A threshold shift is the vacuum step of a blank, which is the same stack with a layer of HfO₂, less this stack's.", "check_against_measurements": "This method missed its check: for six elements, differences between mean shifts were 0.32 V off, where 0.25 was allowed and predicting no change gives 0.44. That supports a large change's direction, and not its size. The other quantities are unchecked. Measured with Al alone, in other stacks: +40 mV for each 10¹⁴/cm² (Suarez-Segovia et al., IEEE Electron Device Letters), and +0.12 V for 0.56 nm of its oxide (Zheng et al., IEEE Transactions on Electron Devices, 2022). No measured shift was compared for B.", "limits": "There is no silicon channel, gate metal or fixed charge, and the layer was put at the interface by hand. The potentials have no explicit long-range electrostatics. PET-MAD's energies favour large dipoles more than r²SCAN's do, so it probably exaggerates differences between layers. The slab's free faces can set its gap. The melt's height is fixed by an assumed volume for each oxide, which the added thickness mostly repeats.", "note": "This is one small glass. Its step scatters from glass to glass by 0.6 to 1.2 V, depending on the layer, so only the mean of many is a prediction. A state's shares are as the DFT code divides it among the atoms, and another division would give other shares.", "zero_of_the_shifts": "The blank only adds HfO₂ to HfO₂, which should shift nothing, yet its vacuum step lies 0.26 ± 0.05 V from that of the stack with no layer, for an unknown cause. So the zero of these shifts is unsure by about that much, and those from the blank were mostly more negative than the measured ones.", "threshold_shift_of_all_cells_V": {"mean": 0.13, "standard_error": 0.077, "cells": 128, "mean_from_the_stack_with_no_layer": 0.394}, "r2SCAN": {"vacuum_step_hafnia_less_silica_eV": -0.499, "slab_gap_eV": 4.162, "highest_filled_state_shares": {"O": 0.95, "Si": 0.0, "Hf": 0.05, "B": 0.0, "Al": 0.0}, "lowest_empty_state_shares": {"O": 0.4, "Si": 0.0, "Hf": 0.56, "B": 0.01, "Al": 0.03}, "threshold_shift_V": -0.517, "largest_force_left_eV_per_angstrom": 0.073, "dopants": {"Al": {"effective_coordination_number": 4.26, "oxygen_bond_angstrom": 1.808, "share_of_its_oxygens_on_Si": 0.21, "share_of_its_oxygens_on_Hf": 0.74}, "B": {"effective_coordination_number": 2.96, "oxygen_bond_angstrom": 1.37, "share_of_its_oxygens_on_Si": 0.17, "share_of_its_oxygens_on_Hf": 0.83}}, "Si_O_Si_bridges": 44, "oxygens_on_one_Si": 8, "O_O_bonds": 0}, "structure_from_the_learned_potentials": {"cell_angstrom": [10.5, 10.5, 29.0], "elements": "O Si O O O Si Si Si Si O O Si O O O O Si O O O O O O Si O Si O O O O O Si O O O O Si O O Si O O Si O Si Si O O O Si Si Si Si O Si Si O Si O O O Si Si O O O O O O O O O O Hf O O O Hf Hf Hf O O O Hf O O O O Hf Hf Hf Hf O Hf Hf O O O O O Hf Hf O O O Hf Hf Hf O O O O O O O Hf O O O O O O O Hf O O Hf Hf Hf O O Hf O O O O Hf O O O O O O Hf B O Al O O O O O O O O Al Al Al Al O B Al O O", "tags": "10011101111111000001100011010111011110101011100001010001110100000111000122221112212121111111212211222121222122221112111221121212211122112211221211111111111111111111", "positions_angstrom": [[4.935, 9.627, 12.084], [4.524, 10.298, 6.074], [1.972, 4.996, 6.62], [3.503, 0.13, 10.102], [1.67, 4.075, 10.74], [4.196, 3.256, 12.44], [3.104, 3.962, 7.19], [8.062, 7.022, 11.393], [6.193, 9.574, 11.016], [1.115, 8.693, 10.168], [8.339, 7.892, 15.568], [1.35, 9.216, 11.638], [4.324, 1.651, 12.275], [7.2, 3.322, 10.796], [4.598, 0.019, 7.712], [3.506, 0.895, 5.411], [0.924, 6.164, 7.085], [7.426, 4.479, 6.467], [9.435, 8.549, 8.784], [0.45, 5.452, 18.17], [10.492, 9.817, 12.346], [1.912, 10.171, 7.016], [0.801, 6.593, 8.654], [9.848, 1.529, 6.418], [8.027, 6.744, 12.939], [5.994, 4.075, 14.8], [3.828, 8.836, 5.85], [8.258, 10.334, 13.247], [4.62, 3.964, 6.523], [2.73, 3.481, 13.072], [3.132, 6.196, 11.091], [10.472, 7.643, 9.582], [3.237, 8.404, 8.369], [4.289, 3.873, 10.946], [3.645, 6.514, 13.821], [1.911, 8.086, 12.63], [3.823, 0.258, 11.708], [7.57, 10.186, 7.667], [6.857, 2.118, 13.162], [2.565, 8.672, 6.894], [8.994, 1.702, 11.74], [9.697, 3.078, 6.825], [7.387, 1.999, 11.66], [7.393, 8.528, 11.245], [2.594, 6.577, 12.637], [2.15, 1.126, 6.294], [9.974, 0.565, 7.732], [9.91, 5.659, 6.701], [6.497, 2.114, 7.054], [3.102, 4.743, 10.262], [7.138, 0.727, 6.484], [9.077, 0.078, 11.836], [8.919, 4.444, 7.173], [8.658, 4.427, 8.792], [4.135, 9.626, 8.997], [7.306, 4.507, 9.711], [5.5, 9.055, 9.646], [1.413, 4.093, 12.357], [6.092, 4.233, 8.669], [2.292, 10.448, 12.221], [2.488, 2.455, 7.19], [8.942, 10.105, 8.55], [6.124, 3.7, 7.126], [1.508, 7.546, 6.411], [8.492, 1.073, 5.639], [7.257, 5.941, 10.469], [9.037, 10.39, 10.181], [9.62, 7.038, 10.823], [3.309, 4.565, 8.656], [6.03, 0.002, 5.538], [0.724, 1.404, 5.561], [5.253, 4.005, 13.364], [3.558, 2.679, 21.771], [5.308, 3.795, 22.052], [0.062, 5.205, 21.57], [5.302, 5.166, 23.521], [2.479, 6.843, 19.29], [7.186, 10.191, 19.24], [7.053, 5.431, 19.517], [7.061, 1.212, 23.162], [7.059, 10.456, 21.58], [1.242, 3.489, 16.913], [1.807, 10.416, 23.534], [4.2, 10.444, 16.517], [7.056, 7.929, 21.763], [8.418, 1.486, 16.687], [1.41, 9.042, 19.979], [8.678, 6.584, 19.367], [3.51, 5.108, 19.51], [4.109, 8.136, 18.816], [0.092, 6.98, 19.451], [1.213, 9.93, 14.416], [3.547, 5.206, 21.571], [10.36, 1.841, 16.363], [8.812, 3.794, 22.055], [8.805, 5.169, 23.522], [3.677, 1.64, 17.449], [8.776, 1.058, 19.477], [8.814, 10.416, 23.532], [5.309, 10.417, 23.535], [5.306, 9.047, 22.062], [8.128, 2.652, 18.444], [3.555, 10.455, 21.578], [3.351, 7.05, 16.728], [0.061, 2.679, 21.773], [3.552, 6.457, 23.156], [1.809, 3.796, 22.059], [0.072, 10.413, 19.538], [0.06, 10.457, 21.574], [0.055, 7.931, 21.766], [5.312, 2.359, 23.582], [1.801, 7.61, 23.586], [8.473, 3.914, 19.944], [5.289, 4.025, 19.905], [6.344, 1.509, 18.448], [3.56, 1.21, 23.162], [0.919, 1.59, 14.448], [7.959, 9.34, 17.514], [3.526, 4.049, 17.846], [1.811, 2.359, 23.589], [5.306, 7.607, 23.584], [10.254, 10.291, 15.888], [5.444, 9.222, 19.925], [7.054, 6.46, 23.151], [0.202, 8.202, 17.778], [7.051, 5.205, 21.566], [5.226, 3.153, 17.486], [8.807, 9.047, 22.058], [0.061, 1.208, 23.162], [0.883, 1.318, 18.221], [2.84, 9.368, 17.612], [7.523, 1.131, 14.733], [7.063, 2.68, 21.768], [8.802, 7.609, 23.583], [6.889, 4.234, 17.863], [2.081, 3.608, 19.817], [1.804, 9.047, 22.059], [3.554, 7.93, 21.772], [3.026, 10.26, 14.981], [6.076, 2.608, 15.595], [1.805, 5.167, 23.533], [8.81, 2.36, 23.589], [8.98, 9.15, 19.937], [0.055, 6.461, 23.156], [10.445, 2.402, 13.851], [0.144, 3.265, 12.838], [6.72, 8.721, 16.228], [5.946, 7.332, 15.288], [1.058, 8.228, 15.354], [5.365, 8.98, 17.41], [9.29, 2.385, 14.568], [4.923, 4.774, 15.834], [5.222, 6.482, 19.088], [9.567, 3.628, 17.352], [6.692, 0.644, 10.954], [9.478, 8.794, 16.575], [7.494, 6.65, 14.571], [2.257, 2.693, 18.22], [1.879, 8.015, 16.879], [7.337, 4.925, 14.788], [0.26, 4.299, 17.517], [4.367, 6.447, 15.43], [6.158, 10.298, 15.461], [1.293, 5.62, 12.861]]}, "structure_after_r2SCAN": {"cell_angstrom": [10.5, 10.5, 29.0], "elements": "O Si O O O Si Si Si Si O O Si O O O O Si O O O O O O Si O Si O O O O O Si O O O O Si O O Si O O Si O Si Si O O O Si Si Si Si O Si Si O Si O O O Si Si O O O O O O O O O O Hf O O O Hf Hf Hf O O O Hf O O O O Hf Hf Hf Hf O Hf Hf O O O O O Hf Hf O O O Hf Hf Hf O O O O O O O Hf O O O O O O O Hf O O Hf Hf Hf O O Hf O O O O Hf O O O O O O Hf B O Al O O O O O O O O Al Al Al Al O B Al O O", "tags": "10011101111111000001100011010111011110101011100001010001110100000111000122221112212121111111212211222121222122221112111221121212211122112211221211111111111111111111", "positions_angstrom": [[4.924, 9.59, 12.071], [4.524, 10.298, 6.074], [1.972, 4.996, 6.62], [3.507, 0.136, 10.089], [1.63, 3.984, 10.718], [4.134, 3.206, 12.452], [3.104, 3.962, 7.19], [8.036, 6.969, 11.349], [6.182, 9.538, 11.004], [1.116, 8.674, 10.118], [8.292, 7.646, 15.408], [1.313, 9.171, 11.592], [4.244, 1.602, 12.294], [7.222, 3.29, 10.778], [4.598, 0.019, 7.712], [3.506, 0.895, 5.411], [0.924, 6.164, 7.085], [7.426, 4.479, 6.467], [9.435, 8.549, 8.784], [0.332, 5.151, 17.992], [10.45, 9.743, 12.291], [1.912, 10.171, 7.016], [0.801, 6.593, 8.654], [9.848, 1.529, 6.418], [7.983, 6.551, 12.856], [5.948, 3.868, 14.827], [3.828, 8.836, 5.85], [8.161, 10.204, 13.159], [4.62, 3.964, 6.523], [2.667, 3.457, 13.07], [3.036, 6.145, 11.062], [10.456, 7.627, 9.571], [3.237, 8.404, 8.369], [4.242, 3.83, 10.959], [3.549, 6.392, 13.766], [1.825, 8.019, 12.597], [3.802, 0.21, 11.701], [7.57, 10.186, 7.667], [6.791, 2.035, 13.113], [2.565, 8.672, 6.894], [8.963, 1.631, 11.742], [9.697, 3.078, 6.825], [7.362, 1.949, 11.632], [7.368, 8.472, 11.23], [2.486, 6.493, 12.605], [2.15, 1.126, 6.294], [9.974, 0.565, 7.732], [9.91, 5.659, 6.701], [6.497, 2.114, 7.054], [3.053, 4.686, 10.259], [7.138, 0.727, 6.484], [9.038, 0.008, 11.815], [8.919, 4.444, 7.173], [8.658, 4.427, 8.792], [4.135, 9.626, 8.997], [7.304, 4.482, 9.704], [5.485, 9.021, 9.634], [1.337, 4.011, 12.337], [6.092, 4.233, 8.669], [2.278, 10.355, 12.183], [2.488, 2.455, 7.19], [8.942, 10.105, 8.55], [6.124, 3.7, 7.126], [1.508, 7.546, 6.411], [8.492, 1.073, 5.639], [7.22, 5.934, 10.394], [8.994, 10.374, 10.161], [9.602, 7.017, 10.801], [3.309, 4.565, 8.656], [6.03, 0.002, 5.538], [0.724, 1.404, 5.561], [5.201, 3.914, 13.384], [3.396, 2.229, 21.602], [5.146, 3.346, 21.884], [-0.1, 4.756, 21.402], [5.14, 4.717, 23.353], [2.35, 6.508, 19.091], [7.027, 9.792, 19.078], [6.968, 5.056, 19.367], [6.899, 0.763, 22.993], [6.897, 10.006, 21.411], [1.115, 3.153, 16.775], [1.645, 9.967, 23.365], [4.164, 10.181, 16.491], [6.894, 7.48, 21.594], [8.339, 1.138, 16.546], [1.182, 8.594, 19.816], [8.546, 6.201, 19.185], [3.32, 4.756, 19.354], [4.042, 7.734, 18.636], [-0.046, 6.691, 19.297], [1.226, 9.666, 14.344], [3.385, 4.757, 21.402], [10.281, 1.528, 16.232], [8.65, 3.345, 21.887], [8.643, 4.72, 23.354], [3.558, 1.326, 17.444], [8.621, 0.65, 19.352], [8.652, 9.967, 23.363], [5.147, 9.968, 23.367], [5.144, 8.598, 21.894], [8.014, 2.258, 18.303], [3.393, 10.005, 21.41], [3.339, 6.805, 16.655], [-0.101, 2.23, 21.604], [3.39, 6.008, 22.987], [1.647, 3.347, 21.89], [-0.097, 10.034, 19.381], [-0.102, 10.008, 21.406], [-0.107, 7.482, 21.597], [5.15, 1.91, 23.413], [1.639, 7.16, 23.417], [8.334, 3.505, 19.812], [5.091, 3.538, 19.643], [6.217, 1.1, 18.293], [3.398, 0.76, 22.993], [0.836, 1.348, 14.314], [7.908, 9.055, 17.356], [3.33, 3.753, 17.671], [1.649, 1.91, 23.42], [5.144, 7.158, 23.415], [10.238, 9.983, 15.776], [5.32, 8.798, 19.79], [6.892, 6.01, 22.983], [0.102, 7.889, 17.604], [6.889, 4.756, 21.398], [5.071, 2.866, 17.541], [8.645, 8.598, 21.89], [-0.101, 0.759, 22.994], [0.758, 0.968, 18.103], [2.788, 9.075, 17.534], [7.393, 0.958, 14.668], [6.901, 2.231, 21.6], [8.64, 7.16, 23.414], [6.821, 3.865, 17.738], [1.914, 3.237, 19.673], [1.642, 8.598, 21.89], [3.392, 7.481, 21.603], [3.003, 10.088, 14.944], [5.98, 2.376, 15.562], [1.643, 4.718, 23.364], [8.648, 1.91, 23.42], [8.849, 8.714, 19.766], [-0.108, 6.012, 22.987], [10.38, 2.214, 13.775], [0.097, 3.162, 12.838], [6.671, 8.474, 16.071], [5.9, 7.09, 15.152], [1.13, 7.949, 15.226], [5.359, 8.684, 17.316], [9.215, 2.159, 14.482], [4.883, 4.597, 15.828], [5.098, 6.055, 18.989], [9.46, 3.27, 17.277], [6.652, 0.615, 10.893], [9.399, 8.525, 16.433], [7.449, 6.386, 14.474], [2.109, 2.34, 18.093], [1.821, 7.724, 16.8], [7.319, 4.68, 14.776], [0.139, 3.975, 17.392], [4.326, 6.224, 15.335], [6.077, 10.05, 15.35], [1.175, 5.55, 12.8]]}, "run_times": ["melt and quench of 2 cells with the learned potential PET-MAD, 64 runs (164 atoms): 2,180 to 7,327 s each on 4 vCPUs (AMD EPYC, Intel Xeon).", "r²SCAN relaxation, 128 runs (164 atoms): 112 to 1,046 s each on 16 vCPUs (AMD EPYC, Intel Xeon).", "HSE06 single point, 4 runs (164 atoms): 366 to 703 s each on 16 vCPUs (AMD EPYC)."]}